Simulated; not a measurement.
{"compound": "C6H18Cl2NSbSi2", "formula": "C6H18Cl2NSbSi2", "g_per_mol": 353.0, "smiles": "C[Si](C)(C)[N]([Sb]([Cl])[Cl])[Si](C)(C)C", "crystal": "The start is a measured structure (at 173 K, Christian Hering et al., 2012, doi:10.1021/ic300770b; COD 4329830). As it's used here, it's in P3_2 and is made of molecules, with 9 C6H18Cl2NSbSi2 in a primitive cell.", "method": "Plane-wave PAW DFT in VASP 6.6.1, at 520 eV, without spin–orbit coupling. rev-vdW-DF2 relaxed the crystal, with its cell and in its starting symmetry unless a mode at Γ proved clearly unstable, and the free molecule. r²SCAN-D4, r²SCAN+rVV10 and, in all but the dearest crystals, PBE0-D4 are single points on those structures. The compound is taken to stay this crystal and to evaporate whole: melting, other crystal forms, the loss of a ligand and decomposition weren't calculated, so a value doesn't show that it can be sublimed. Each molecule is in a cube that keeps it over 9 Å from its images, with a dipole correction. The crystal's k-mesh is 3×1×1 for its energies, in a primitive cell of 6.4×23.6×23.6 Å, and repeats over at least 10.5 Å for its relaxation. PBE0's exact exchange is cut off at 7 Å in both phases. No larger or smaller molecule was tried in the vapour. Its vibrations weren't calculated, so it has no vapour pressure, and the crystal's stability is untested.", "known_errors": ["In a check against measurements, rev-vdW-DF2 met our marks for enthalpies and temperatures, but missed our mark for changes between like compounds. They're mostly halides, carbonyls, cyclopentadienyls and β-diketonates, with no amide or alkoxide. Some vibrations, single points and gases' shapes were redone after its first scores.", "On 69 measured crystals the enthalpy's mean error was 13% in rev-vdW-DF2, 13% in r²SCAN-D4, 19% in r²SCAN+rVV10 and 11% in PBE0-D4, with biases of +8%, +3%, +17% and +3%. Part of that is the measurements', as two of one compound differ by 13% on average, in the 39 that have several. In rev-vdW-DF2 the change between 92 like pairs was off by 14 kJ/mol (81% of its mean size), with the right sign in 40 of the 53 changes of 10 kJ/mol or more.", "On 29, the kelvins at which a measured pressure is reached were off by 8%, 12%, 8% and 12%, in that order of methods, and the pressures by a mean 1.0, 1.6, 1.0 and 1.7 powers of ten. For the 16 metal-organics, hypothetical packings included, log10 of the calculated pressure over the measured one averaged +1.2, +1.9, +0.1 and +2.4, and 9 M(acac)3's entropies of sublimation were 12 to 20% too high, which r²SCAN+rVV10's high enthalpies offset.", "Hypothetical packings were off by 24% in 25 enthalpies and 15% in 6 temperatures, in rev-vdW-DF2. The worst temperature, ZrBr4's, was off by -44%.", "A second DFT program, our DFT code, repeated 44 early crystals' static energies on the same structures. It differed by a mean 1.5% in r²SCAN+rVV10, but was always lower in rev-vdW-DF2: by 4 to 7% for compounds with carbon, and by up to 18% for halides.", "In small crystals, 680 eV (six tested) or finer grids (five) moved the static energies by 0.6% at most. Another 3 Å on the least vacuum and the mesh's least repeat (eleven) moved them by up to 0.3%, or 2% in SbI3. A larger cell for the vibrations moved six crystals' entropies by up to 1.6%, and their lowest optical modes by up to 7%, but in 39 whose first cell had forces of over 0.04 eV/Å it moved the entropy by up to 6%, and in 17 of those a low mode by 10 to 58%. ", "For a random 30 early molecules of over 35 atoms, a longer search of the gas's shapes, from another seed, gained at most 0.6 kJ/mol (0.3% of the static energy). "], "spin": {"net_unpaired_electrons": "0", "about": "No other spin of the crystal's own molecule was calculated."}, "sublimation": [{"change": "C6H18Cl2NSbSi2, crystal → C6H18Cl2NSbSi2, gas", "static_energy_kJ_per_mol": {"rev-vdW-DF2": 106.7, "r²SCAN-D4": 93.9, "r²SCAN+rVV10": 104.5, "PBE0-D4": 97.6, "range": "12.8 kJ/mol, 13% of their mean size"}, "enthalpy_at_298_K_kJ_per_mol_guessed_as_2RT_less": {"rev-vdW-DF2": 101.7, "r²SCAN-D4": 88.9, "r²SCAN+rVV10": 99.6, "PBE0-D4": 92.7, "range": "12.8 kJ/mol, 13% of their mean size"}}], "parts_of_the_first_static_energy_kJ_per_mol": {"parting_the_rigid_molecules_in_rev-vdW-DF2": 111.5, "their_relaxing_in_the_gas_in_rev-vdW-DF2": -4.8, "the_D4_term_of_r²SCAN-D4": 59.1, "the_D4_term_of_PBE0-D4": 103.6}, "in_rev-vdW-DF2": {"mean_bonds_Å": {"measured": {"Sb–Cl": 2.386, "Sb–N": 2.004, "Si–N": 1.77, "Si–C": 1.865}, "relaxed_crystal": {"Sb–Cl": 2.446, "Sb–N": 2.031, "Si–N": 1.779, "Si–C": 1.879}, "gas": {"Sb–Cl": 2.401, "Sb–N": 2.036, "Si–N": 1.777, "Si–C": 1.881}}, "crystal": {"density_g_per_cm3": 1.702, "short_contacts_between_molecules_Å": {"Sb···Sb": 4.23, "Sb···Cl": 3.61, "Cl···H": 2.72}, "space_group": "P3_2", "hall_symbol": "P 32", "cell_Å_and_degrees": [23.625, 23.625, 6.413, 90.0, 90.0, 120.0], "fractional_sites": "Sb 0.7076 0.2720 0.3797; Sb 0.3957 0.6250 0.5125; Sb 0.0392 0.9327 0.4252; Cl 0.6025 0.1768 0.4678; Cl 0.6867 0.2644 0.0027; Cl 0.4011 0.6453 0.8897; Cl 0.4920 0.7290 0.4278; Cl 0.9376 0.8315 0.4835; Cl 0.0239 0.9374 0.0468; Si 0.8403 0.2770 0.5083; Si 0.7344 0.1449 0.3223; Si 0.5206 0.5946 0.5802; Si 0.3872 0.4900 0.3979; Si 0.1796 0.9506 0.5190; Si 0.0798 0.8167 0.3271; N 0.7622 0.2277 0.3925; N 0.4387 0.5690 0.5048; N 0.1006 0.8959 0.4183; C 0.8471 0.3533 0.6245; C 0.8520 0.2319 0.7296; C 0.9064 0.3016 0.3076; C 0.8055 0.1359 0.2331; C 0.6739 0.1163 0.1027; C 0.6967 0.0906 0.5552; C 0.5491 0.6550 0.8002; C 0.5768 0.6316 0.3508; C 0.5278 0.5226 0.6699; C 0.3593 0.4274 0.6115; C 0.3128 0.4853 0.2733; C 0.4312 0.4738 0.1827; C 0.1795 0.0212 0.6547; C 0.2014 0.9087 0.7266; C 0.2404 0.9831 0.2999; C 0.0410 0.7558 0.5443; C 0.0243 0.7924 0.0955; C 0.1546 0.8136 0.2429; H 0.8446 0.3872 0.5119; H 0.8961 0.3798 0.6974; H 0.8114 0.3436 0.7497; H 0.8147 0.2215 0.8501; H 0.9004 0.2631 0.8007; H 0.8491 0.1855 0.6852; H 0.9132 0.2604 0.2641; H 0.8940 0.3192 0.1650; H 0.9533 0.3412 0.3679; H 0.8330 0.1691 0.1042; H 0.7858 0.0855 0.1758; H 0.8400 0.1429 0.3594; H 0.6283 0.1156 0.1425; H 0.6617 0.0660 0.0632; H 0.6942 0.1465 0.9621; H 0.7323 0.1027 0.6823; H 0.6786 0.0393 0.5106; H 0.6551 0.0943 0.6160; H 0.5997 0.6679 0.8385; H 0.5191 0.6343 0.9412; H 0.5490 0.7003 0.7610; H 0.6273 0.6460 0.3973; H 0.5627 0.5964 0.2214; H 0.5767 0.6753 0.2922; H 0.4998 0.4998 0.8127; H 0.5798 0.5409 0.7065; H 0.5135 0.4840 0.5518; H 0.3993 0.4218 0.6757; H 0.3383 0.4422 0.7399; H 0.3211 0.3793 0.5534; H 0.2848 0.4358 0.2056; H 0.3246 0.5201 0.1434; H 0.2795 0.4907 0.3808; H 0.4424 0.5102 0.0584; H 0.3992 0.4250 0.1149; H 0.4770 0.4759 0.2299; H 0.1734 0.0552 0.5523; H 0.2280 0.0498 0.7288; H 0.1433 0.0058 0.7819; H 0.1662 0.8960 0.8556; H 0.2504 0.9427 0.7891; H 0.2011 0.8640 0.6769; H 0.2442 0.9442 0.2179; H 0.2262 0.0086 0.1853; H 0.2893 0.0184 0.3597; H 0.0750 0.7686 0.6768; H 0.0281 0.7065 0.4898; H 0.9961 0.7539 0.6010; H 0.9767 0.7883 0.1293; H 0.0152 0.7442 0.0420; H 0.0468 0.8271 0.9655; H 0.1779 0.8429 0.1028; H 0.1380 0.7622 0.2022; H 0.1923 0.8278 0.3639"}, "gas": {"C6H18Cl2NSbSi2": {"search": "The learned potential OrbMol-v2 relaxed 24 shaken starts, with any groups turned, and no other isomer tried. DFT relaxed the shape that it has in the crystal's start, and the potential's lowest. They ended within 0.3 kJ/mol.", "dipole_D": 3.77, "structure_Å": "Sb -0.522 -0.309 1.163; Cl -0.237 1.939 1.955; Cl 1.557 -1.168 2.004; Si -0.993 -1.008 -1.920; Si 1.191 1.128 -1.371; N -0.022 -0.046 -0.794; C -2.417 -1.841 -1.000; C -1.766 0.088 -3.237; C 0.019 -2.384 -2.701; C 1.948 0.522 -2.987; C 2.624 1.332 -0.180; C 0.354 2.782 -1.670; H -2.097 -2.591 -0.258; H -3.013 -2.383 -1.755; H -3.099 -1.133 -0.502; H -2.384 -0.527 -3.913; H -1.024 0.614 -3.855; H -2.421 0.846 -2.779; H 0.797 -2.010 -3.381; H 0.512 -2.989 -1.924; H -0.640 -3.052 -3.280; H 2.501 -0.419 -2.844; H 2.674 1.283 -3.319; H 1.229 0.380 -3.806; H 2.328 1.696 0.813; H 3.316 2.071 -0.617; H 3.175 0.389 -0.047; H -0.453 2.700 -2.415; H 1.084 3.519 -2.044; H -0.081 3.176 -0.740"}}}, "run_times": ["r²SCAN single point on a molecule, to choose its spin, in VASP (30 atoms): 69 s on 16 vCPUs (AMD EPYC).", "rev-vdW-DF2 relaxation of a crystal and its cell in VASP (270 atoms): 5,364 s on 32 vCPUs (Intel Xeon).", "single points on a crystal, up to r²SCAN+rVV10, in VASP (270 atoms): 1,964 s on 32 vCPUs (AMD EPYC).", "single points on a crystal, up to PBE0, in VASP (270 atoms): 14,606 s on 32 vCPUs (AMD EPYC).", "rev-vdW-DF2 single point on a molecule in its crystal's shape, in VASP, 3 runs (30 atoms): 88 to 214 s each on 16 vCPUs (AMD EPYC, Intel Xeon).", "a search of a molecule's shapes, with the learned potential OrbMol-v2 (30 atoms): 98 s on 8 vCPUs (AMD EPYC).", "rev-vdW-DF2 relaxation of a molecule in VASP, 2 runs (30 atoms): 175 to 359 s each on 16 vCPUs (AMD EPYC).", "single points on a molecule, up to r²SCAN+rVV10, in VASP (30 atoms): 295 s on 16 vCPUs (AMD EPYC).", "single points on a molecule, up to PBE0, in VASP (30 atoms): 109 s on 16 vCPUs (AMD EPYC)."]}